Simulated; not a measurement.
{"formula": "LaIr6Sn4", "space_group": "P-6m2", "property": "optical response and colour of a metal", "method": {"name": "r²SCAN", "program": "dft", "known_error": "In our tests on 21 metals, its reflectance near 633 nm missed the measured one by 4 percentage points in the median, but by 19 to 28 in copper, TiN and AuAl₂, and in an earlier test by 38 in VN."}, "notes": ["The spectrum is that of independent particles, without local fields or spin–orbit coupling. The free electrons' damping isn't calculated, but taken as 0.1 eV. The transitions between bands are smeared by 0.1 eV, and their lifetimes, which would smooth peaks and dips, are left out.", "A reflectance is a flat surface's at normal incidence, and the colour is that of its mirror reflection in daylight. They and ε are means over polarisations. The film is free-standing and has that mean ε, and the sunlight is AM1.5G. The sphere is far smaller than the wavelength, and a value for a range is a mean over photon energy.", "r²SCAN misplaces the f levels of La, so the transitions from or to them are unreliable.", "The lowest plasmon is taken as the first energy at which ε₁ rises through zero with an ε₂ under 2, or under 5 if that zero is sharp. The strongest peak of energy loss can lie far higher. Over 8 eV ε₁ often grazes zero, so the plasmon can be many eV wide, and another zero could have counted. Its energy hasn't been tested against measurement."], "structure": {"cell": {"a": 7.562, "c": 4.145}, "sites": [["La", "1a", 0, 0, 0], ["Ir", "3j", 0.5351, 0.4649, 0], ["Ir", "3k", 0.2033, 0.7967, 0.5], ["Sn", "1c", "1/3", "2/3", 0], ["Sn", "3k", 0.8046, 0.1954, 0.5]], "relaxed_in": "r²SCAN", "starting_structure": "a guess, made by putting other elements into a known structure and scaling its cell"}, "values": {"unscreened_plasma_energy_of_free_electrons_eV": 2.76, "least_unscreened_plasma_energy_over_polarisations_eV": 2.51, "polarisation_of_plasmon_and_onset": "along c", "lowest_plasmon_eV": 17.66, "interband_onset_eV": null, "reflectance_percent": {"450 nm": 49, "550 nm": 51, "633 nm": 53, "650 nm": 53}, "permittivity_at_633_nm": {"ε1": 4.9, "ε2": 23}, "interband_ε2": {"0.5 eV": 32, "0.75 eV": 38, "1 eV": 32, "1.25 eV": 25, "1.5 eV": 26, "2 eV": 22, "3 eV": 13, "5 eV": 9.6}, "colour_CIELAB": {"L*": 77, "a*": 1, "b*": 2, "C*": 3}, "sunlight_absorbed_by_an_opaque_piece_percent": 47, "daylight_through_a_10_nm_film_percent": 23, "width_of_hyperbolic_range_eV": 0.0, "absorption_of_a_small_sphere_in_water_um2_per_um3": {"400 to 700 nm": 14, "700 to 1350 nm": 4.5}, "mean_interband_ε2_from_800_to_2500_nm": 30}, "ground_state": {"method": "r²SCAN", "program": "dft", "energy_above_hull_meV_per_atom": 124, "magnetic_order": "none"}, "notes_on_the_results": {"notes": ["The free electrons' plasma energy is 2.76 eV (2.5 across c and 3.2 along c). The plasmon is given for light polarised along c, where the crystal conducts best. That polarisation's ε₁ first rises through zero at 0.54 eV, but with an ε₂ of 16 that is too damped to count as a plasmon. The lowest zero that is sharp, or has little loss, is the plasmon at 17.66 eV.", "Up to 8 eV, the mean ε₂ of the transitions between bands has a local peak of 39 at 0.8 eV. For light polarised along c, the ε₂ of the transitions between bands is already over 1 at 0.3 eV, the lowest energy that is looked at, so no onset is given. A clear window, in which it stays under 1 just above the plasmon, is looked for only where the plasmon lies under 5 eV.", "At 633 nm, depending on the polarisation, it reflects 51% across c and 57% along c, a contrast of 6 points.", "The absorption of a small sphere of it in water has no strong, clear peak between 0.5 and 5 eV, but rises to 46 μm² per μm³ by 5 eV. The sphere's plasmon needs ε₁ near −3.5 and a small ε₂.", "From 4.12 eV to 5.50 eV, ε₁ is negative for one polarisation and positive for another, and that is the widest of several such stretches. But to count as hyperbolic it has to be larger in size than ε₂ in both, and no such range is 0.05 eV wide. Within that stretch it comes nearest at 5.00 eV, where ε is 2.2 + 9.9i across c and −1.8 + 9.2i along c."]}, "run_times": {"this_property": ["r²SCAN single point with independent-particle optics (11 atoms, 396 k-points, 188 bands, k·p interpolation between the k-points): 3.2 min on 4 vCPUs (Intel Xeon)."]}}